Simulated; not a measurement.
{"formula": "V5WRh2", "space_group": "Amm2", "property": "magnetic ground state among collinear orders", "method": {"name": "r²SCAN", "program": "dft", "known_error": "On metals of V to Ni other than oxides and halides in our tests, it told rightly whether a magnet has a net moment or is an antiferromagnet in 82 of 96, made strong magnets' net moments 14% too large on average, and gave moments to 13 of 22 that have no magnetic order. Its competing phases and elements may have used any of our builds. Put on one zero, their energies agreed within 0.13 meV per atom in nine of ten, but about one magnetic run in fifty ended in another state."}, "notes": ["The moments are spins alone, and a site's is that within a sphere whose radius is about 0.4 of its atom's shortest bond.", "A label such as V1 counts that element's sites, in the structure's order.", "The values with spin–orbit coupling rest on a further run, with no atom moved and the spins started along c. All the others leave it out.", "The polarisation is averaged over about 0.1 eV.", "Moments that are too large can reverse the polarisation's sign, as they do in iron.", "In our tests r²SCAN made most magnetic metals' net moments too large, a few by over half. A weak moment can be several times too large, and even a large one may not be real."], "caution": "Some of these results are doubtful; see the notes after them.", "structure": {"cell": {"a": 4.217, "b": 6.059, "c": 8.537}, "sites": [["V", "2a", 0, 0, 0], ["V", "4d", 0, 0.2438, 0.2506], ["V", "4e", 0.5, 0.2392, 0.0038], ["W", "2b", 0.5, 0, 0.2555], ["Rh", "2a", 0, 0, 0.5099], ["Rh", "2b", 0.5, 0, 0.7474]], "relaxed_in": "r²SCAN", "starting_structure": "a calculated one from the Open Quantum Materials Database"}, "values": {"magnetic_order": "ferrimagnetic", "kind_of_order_is_decided_in_this_method": false, "net_moment_μB_per_formula_unit": 0.88, "magnetisation_T": 0.094, "site_moments_μB": {"V1": -0.58, "V2": 0.39, "V3": 0.39, "W": -0.16, "Rh1": 0.03, "Rh2": 0.05}, "spin_polarisation_at_fermi_level_percent": 64, "with_spin_orbit": {"sizes_of_spin_moments_μB": {"V": {"from": 0.45, "to": 0.65}, "W": 0.19}, "net_spin_moment_μB_per_formula_unit": 1.04}, "without_it_on_the_same_k_points": {"sizes_of_spin_moments_μB": {"V": {"from": 0.45, "to": 0.65}, "W": 0.19}, "net_spin_moment_μB_per_formula_unit": 1.03}, "list_of_orders": [{"order": "the ground state's order (spins opposed in all of the V1–V3 pairs at 2.56 Å, all of the V1–V2 pairs at 2.60 Å and all at 2.63 Å)", "energy_meV_per_magnetic_atom": 0}, {"order": "spins opposed in all of the V1–V3 pairs at 2.56 Å, all of the V1–V2 pairs at 2.60 Å and none at 2.63 Å (0.3 μB on V)", "energy_meV_per_magnetic_atom": 3.2}, {"order": "spins opposed in all of the V1–V2 pairs at 2.60 Å and all at 2.63 Å (0.2 μB on only 2/5 of the V)", "energy_meV_per_magnetic_atom": 4.0}]}, "ground_state": {"method": "r²SCAN", "program": "dft", "energy_above_hull_meV_per_atom": 78}, "notes_on_the_results": {"notes": ["By their coarse meshes of k-points, the list's energies can be several meV off.", "The magnetic order is undecided, since the lowest states are too close to rank with confidence. One of them has opposed spins and no net moment, and the values are for another. Spins are opposed in all of the V1–V3 pairs at 2.56 Å and in all of the V1–V2 pairs at 2.60 Å. DFT often gives a metal weak moments that the real one lacks, so this one's may not be real.", "This is the lowest state found from 22 collinear starts. The list's distances and energies, per V, are from rougher runs with fewer k-points, on the structure relaxed from parallel spins. Some spins of a parallel start turned over by themselves, so there is no relaxed parallel state to compare with. The list leaves out further states, from +4.0 up."]}}